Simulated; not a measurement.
{"reaction": "SiH3(NiPr2) + NH3 → SiH3(NH2) + HNiPr2", "what": "Exchange of NiPr2 in (diisopropylamino)silane (DIPAS) with NH3, in the gas", "ligands": {"NiPr2": "diisopropylamido", "NH2": "amido"}, "about": "Each species is calculated as one uncharged molecule in vacuum, in its lowest form found, whatever its form in a real solid, liquid or vapour. Molecules are chosen to fill series, and some have never been made.", "series": ["Exchange of X in SiH3X with NH3, in the gas", "Exchange of NiPr2 in SiH3(NiPr2) with a co-reactant, in the gas"], "method": {"program": "The DFT code, in Gaussian basis sets, with all electrons and scalar relativity (X2C).", "structures": "Shapes, conformers and spins were searched with the learned potential OrbMol-v2. The lowest few of each spin were then relaxed in PBE0-D3(BJ), which also gave the harmonic vibrations. That used x2c-TZVPPall on C and H, and the energies' basis on other atoms.", "energies": "Single points on those structures, each with a search for lower electronic states, in x2c-TZVPPall (quadruple zeta from K on) with added diffuse functions, and with no counterpoise correction. Open shells are unrestricted, and so is a singlet where that lowers it. Each species has the spin that is lowest in ωB97M-V, which is the main method. ωB97M(2) is a double hybrid.", "CCSD(T)": "On restricted Hartree–Fock orbitals, in x2c-TZVPPall, plus MP2's change on going to x2c-QZVPPall with added diffuse functions. Hf to Hg instead have cc-pwCVTZ-PP and cc-pwCVQZ-PP, with core potentials. The valence is correlated, with any shells just under it, and the rest is frozen. It isn't extrapolated to a complete basis.", "thermal_terms": "An ideal gas at 1 bar, of rigid rotors with PBE0-D3(BJ)'s unscaled harmonic vibrations. The entropy of modes under about 100 cm⁻¹ is damped by Grimme's formula. Only one conformer counts, so entropies and free energies of floppy molecules are rough. All the methods share these terms, and the spin–orbit shift.", "charges_and_bond_orders": "Intrinsic charges and spin populations come from the DFT code's own form of intrinsic atomic orbitals, and bond orders are Wiberg–Mayer indices in similar orbitals.", "spin_orbit_coupling": "Only degenerate radicals' first-order lowering is counted, from their PBE0 orbitals, or for a free atom from the DFT code's built-in PBE atom."}, "check_against_measurements": "This reaction counts as unchecked, as the check had too few cases like it. On 30 measured exchange enthalpies (nearly all the mean, per ligand, of replacing all of a centre's halides, methyls or hydrides with HF or water), ωB97M-V is off by a mean of 5 kJ/mol (11%), and passes the marks that were set beforehand.", "check_of_the_search": "Of 139 random reactions that were searched again, with 2.5 times the effort and other random starts, 0 of 263 species and 2 of 32 saddles came out over 4 kJ/mol lower. The largest fall in a barrier was 41 kJ/mol (13%). The reaction enthalpies moved by a mean of 0.1 kJ/mol (0.04%). That leaves out 1 whose repeat hadn't ended.", "products_less_reactants": {"enthalpy_at_298_K_kJ_per_mol": {"ωB97M-V": -6.1, "PBE0-D3(BJ)": -5.7, "r²SCAN-D4": -8.0, "ωB97M(2)": -6.5, "CCSD(T)": -6.0}, "agreement": "The 5 values agree on its sign. They span 2 kJ/mol, or 39% of ωB97M-V's.", "its_parts_kJ_per_mol": {"ωB97M-V electronic energy": -6.2, "spin–orbit shift": 0.0, "PBE0-D3(BJ) zero-point energy": 2.7, "heating to 298 K": -2.6}, "PBE0-D3(BJ)_entropy_at_298_K_J_per_mol_K": 25, "ωB97M-V_Gibbs_energy_at_1_bar_kJ_per_mol": {"298 K": -14, "500 K": -20, "700 K": -26}, "D3(BJ)_dispersion's_part_of_PBE0's_value_kJ_per_mol": 11.3}, "barrier": {"path": "One step, in the reactant's spin, in which one molecule of the co-reactant binds to the centre, and passes a hydrogen to the leaving ligand's donor atom. No other mechanism was searched, and one may be faster. Any complex of the two reactants isn't calculated here. Where a Lewis acid meets a base such as NH3 or H2O, the barrier from their complex can be higher by 100 kJ/mol or more.", "search": "It's the lowest found in 32 tries with the learned potential OrbMol-v2, refined in PBE0-D3(BJ). Only the potential's own saddle, which lies close by, was followed downhill to both sides.", "check_against_measurements": "This kind of step is unchecked, as the check had no such case. A check on 9 measured activation energies (of β-hydride elimination from alkyls of B, Al and Ga, and of the decay of SiH4, Si2H6 and GeH4) missed its marks, as only 5 gave a saddle in PBE0. With ωB97M-V added for such saddles, 9 of the same cases give one, and ωB97M-V is off by a mean of 10 kJ/mol (6.3%), and most on Si2H6, whose saddle lies under its products. Its changes between like molecules are 83% off, and too few are clear for a verdict.", "from_the_separate_reactants_to_the_saddle_without_tunnelling": {"enthalpy_at_298_K_kJ_per_mol": {"ωB97M-V": 116.8, "PBE0-D3(BJ)": 103.6, "r²SCAN-D4": 103.1, "ωB97M(2)": 120.0, "CCSD(T)": 119.4}, "agreement": "The 5 values agree on its sign. They span 17 kJ/mol, or 14% of ωB97M-V's.", "its_parts_kJ_per_mol": {"ωB97M-V electronic energy": 122.7, "spin–orbit shift": 0.0, "PBE0-D3(BJ) zero-point energy": 0.3, "heating to 298 K": -6.2}, "PBE0-D3(BJ)_entropy_at_298_K_J_per_mol_K": -171, "ωB97M-V_Gibbs_energy_at_1_bar_kJ_per_mol": {"298 K": 168, "500 K": 202, "700 K": 236}, "D3(BJ)_dispersion's_part_of_PBE0's_value_kJ_per_mol": -13.8}, "saddle_in_PBE0-D3(BJ)": {"imaginary_wavenumber_cm⁻¹": 1260, "breaking": [{"bond": "N–H", "length_Å": 1.335, "order": 0.41}, {"bond": "Si–N", "length_Å": 1.894, "order": 0.63}], "forming": [{"bond": "N–H", "length_Å": 1.242, "order": 0.46}, {"bond": "Si–N", "length_Å": 2.052, "order": 0.4}], "moving_hydrogen's_intrinsic_charge_e": 0.3, "centre's_intrinsic_charge_e": 0.77, "atoms_Å": "Si 0.000 0.000 0.000; H -0.025 -0.904 -1.229; H -0.642 1.181 -0.656; H -0.722 -0.925 0.925; C 2.121 -2.457 -0.084; C 2.603 -1.177 0.584; C 2.513 -1.306 2.097; N 1.888 0.039 0.146; C 2.537 0.830 -0.922; C 3.799 1.505 -0.406; C 2.800 0.049 -2.199; H 1.092 -2.681 0.201; H 2.159 -2.397 -1.169; H 2.748 -3.291 0.238; H 3.656 -1.035 0.327; H 1.477 -1.453 2.413; H 2.900 -0.417 2.597; H 3.086 -2.170 2.436; H 1.819 1.623 -1.163; H 4.579 0.780 -0.167; H 3.590 2.091 0.490; H 4.201 2.176 -1.168; H 1.890 -0.430 -2.561; H 3.167 0.724 -2.974; H 3.562 -0.718 -2.045; N 0.398 1.234 1.591; H 1.546 0.793 1.072; H 0.108 2.198 1.501; H 0.144 0.909 2.514"}}, "rates": {"method": "Transition-state theory for this one path, with no tunnelling or recrossing, for a free precursor molecule in 100 Pa of the co-reactant. It's capped where the step or its reverse would outrun the collisions of hard spheres 5 Å across. Where the two bind by over about 90 kJ/mol, most of the precursor can be held as their complex, and reacts more slowly than this. It's the forward rate alone, in the high-pressure limit, so a small molecule at a reactor's pressure can be far slower, and a surface far faster. The rates aren't checked against measurements, and an error of 10 kJ/mol changes one 8-fold at 300 °C. The methods share their entropies, whose error can be tenfold too, and isn't in the spread.", "200 °C": {"log10_of_the_rate_per_s": {"ωB97M-V": -11.8, "PBE0-D3(BJ)": -10.3, "r²SCAN-D4": -10.3, "ωB97M(2)": -12.2, "CCSD(T)": -12.1}, "spread_across_methods_in_powers_of_ten": 1.9, "in_ωB97M-V": {"set_by": "the saddle", "ΔH_kJ_per_mol": 117, "log10_of_the_prefactor_of_exp(−ΔH/RT)_per_s": 1.1}}, "300 °C": {"log10_of_the_rate_per_s": {"ωB97M-V": -9.5, "PBE0-D3(BJ)": -8.3, "r²SCAN-D4": -8.2, "ωB97M(2)": -9.7, "CCSD(T)": -9.7}, "spread_across_methods_in_powers_of_ten": 1.5, "in_ωB97M-V": {"set_by": "the saddle", "ΔH_kJ_per_mol": 118, "log10_of_the_prefactor_of_exp(−ΔH/RT)_per_s": 1.3}}, "400 °C": {"log10_of_the_rate_per_s": {"ωB97M-V": -7.8, "PBE0-D3(BJ)": -6.8, "r²SCAN-D4": -6.7, "ωB97M(2)": -8.0, "CCSD(T)": -8.0}, "spread_across_methods_in_powers_of_ten": 1.3, "in_ωB97M-V": {"set_by": "the saddle", "ΔH_kJ_per_mol": 118, "log10_of_the_prefactor_of_exp(−ΔH/RT)_per_s": 1.4}}}, "species": [{"species": "SiH3(NiPr2)", "name": "(diisopropylamino)silane (DIPAS)", "formula": "C6H17NSi", "spin": "singlet", "starts_relaxed": {"by the learned potential": 32, "by DFT, until clearly higher": 2}, "in_PBE0-D3(BJ)": {"bonds_to_the_centre": [{"ligand": "H", "count": 2, "distances_Å": {"Si–H": 1.496}, "bond_order": 0.89, "relaxed_force_constant_N_per_m": 265, "ligand's_intrinsic_charge_e": -0.17}, {"ligand": "H", "count": 1, "distances_Å": {"Si–H": 1.486}, "bond_order": 0.94, "relaxed_force_constant_N_per_m": 278, "ligand's_intrinsic_charge_e": -0.14}, {"ligand": "NiPr2", "count": 1, "distances_Å": {"Si–N": 1.716}, "bond_order": 0.9, "relaxed_force_constant_N_per_m": 426, "ligand's_intrinsic_charge_e": -0.32}], "angles_degrees": {"H–Si–H": [107, 110], "H–Si–N": [108, 110, 115]}, "centre's_charge_e": {"intrinsic": 0.76, "Bader": 2.83}, "dipole_moment_D": 1.33, "highest_filled_level_eV": -6.21, "orbital_gap_eV": 5.99, "zero_point_energy_kJ_per_mol": 578.1, "entropy_at_298_K_J_per_mol_K": 434, "strongest_harmonic_infrared_bands_[cm⁻¹,km/mol]": [[972, 317], [1230, 185], [2152, 162], [2212, 210], [3123, 121]], "atoms_Å": "Si 0.000 0.000 0.000; H -0.623 -0.753 -1.132; H -0.456 1.410 -0.116; H -0.522 -0.604 1.254; C 2.022 -2.450 0.232; C 2.494 -1.065 0.655; C 2.511 -0.926 2.171; N 1.716 0.002 0.026; C 2.427 0.915 -0.865; C 3.494 1.716 -0.129; C 2.999 0.220 -2.096; H 0.997 -2.633 0.566; H 2.048 -2.557 -0.853; H 2.651 -3.228 0.672; H 3.524 -0.954 0.304; H 1.504 -1.030 2.580; H 2.892 0.053 2.463; H 3.140 -1.694 2.628; H 1.678 1.633 -1.218; H 4.287 1.069 0.253; H 3.057 2.252 0.714; H 3.959 2.442 -0.800; H 2.214 -0.308 -2.641; H 3.460 0.944 -2.771; H 3.768 -0.507 -1.821"}}, {"species": "NH3", "name": "ammonia", "formula": "H3N", "smiles": "N", "spin": "singlet"}, {"species": "SiH3(NH2)", "name": "aminosilane", "formula": "H5NSi", "spin": "singlet", "starts_relaxed": {"by the learned potential": 24, "by DFT, until clearly higher": 3}, "in_PBE0-D3(BJ)": {"bonds_to_the_centre": [{"ligand": "H", "count": 3, "distances_Å": {"Si–H": 1.485}, "bond_order": 0.94, "relaxed_force_constant_N_per_m": 283, "ligand's_intrinsic_charge_e": -0.14}, {"ligand": "NH2", "count": 1, "distances_Å": {"Si–N": 1.721}, "bond_order": 0.92, "relaxed_force_constant_N_per_m": 386, "ligand's_intrinsic_charge_e": -0.36}], "angles_degrees": {"H–Si–H": [107, 111], "H–Si–N": [108, 116]}, "centre's_charge_e": {"intrinsic": 0.81, "Bader": 2.83}, "dipole_moment_D": 1.26, "highest_filled_level_eV": -7.46, "orbital_gap_eV": 7.09, "zero_point_energy_kJ_per_mol": 131.9, "entropy_at_298_K_J_per_mol_K": 264, "strongest_harmonic_infrared_bands_[cm⁻¹,km/mol]": [[393, 173], [920, 143], [978, 249], [2172, 169], [2226, 208]], "atoms_Å": "Si 0.000 0.000 0.000; H -0.467 -1.001 -0.991; H 0.239 1.310 -0.655; H -1.098 0.192 0.994; N 1.500 -0.551 0.638; H 2.062 0.069 1.198; H 1.583 -1.497 0.972"}}, {"species": "HNiPr2", "name": "diisopropylamine", "formula": "C6H15N", "smiles": "CC(C)NC(C)C", "spin": "singlet"}], "run_times": ["search over shapes, conformers and spins, with the learned potential OrbMol-v2, 4 runs (4 to 25 atoms): 11 to 113 s each on 4 vCPUs (AMD EPYC).", "PBE0-D3(BJ) relaxations and vibrations, in the DFT code, 2 runs (22 to 25 atoms): 46 to 75 s each on 8 vCPUs (AMD EPYC).", "single points in four functionals, with PBE0's charges and bond orders, in the DFT code, 2 runs (22 to 25 atoms): 59 to 120 s each on 8 vCPUs (AMD EPYC).", "PBE0-D3(BJ) relaxations and vibrations, in the DFT code, 2 runs (4 to 7 atoms): 7 to 23 s each on 4 vCPUs (AMD EPYC).", "single points in four functionals, with PBE0's charges and bond orders, in the DFT code, 2 runs (4 to 7 atoms): 15 to 25 s each on 4 vCPUs (AMD EPYC).", "CCSD(T) in a triple-zeta basis, and MP2 in a quadruple-zeta one, in the DFT code (25 atoms): 213 s on 32 vCPUs (AMD EPYC).", "CCSD(T) in a triple-zeta basis, and MP2 in a quadruple-zeta one, in the DFT code, 2 runs (4 to 7 atoms): 3 to 10 s each on 4 vCPUs (AMD EPYC).", "CCSD(T) in a triple-zeta basis, and MP2 in a quadruple-zeta one, in the DFT code (22 atoms): 198 s on 16 vCPUs (AMD EPYC).", "search for the saddle point, with the learned potential OrbMol-v2 (29 atoms): 647 s on 4 vCPUs (AMD EPYC).", "PBE0-D3(BJ) saddle search and vibrations, in the DFT code (29 atoms): 65 s on 16 vCPUs (AMD EPYC).", "single points in four functionals, with PBE0's charges and bond orders, in the DFT code (29 atoms): 56 s on 16 vCPUs (AMD EPYC).", "CCSD(T) in a triple-zeta basis, and MP2 in a quadruple-zeta one, in the DFT code (29 atoms): 26 s on one H100."]}